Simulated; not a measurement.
{"material": "amorphous Si₅₁B₃₆Al₁₃ oxide", "nominal_atomic_percent": {"Al": 4.72, "B": 13.07, "O": 63.7, "Si": 18.51}, "how_its_cells_were_made": "The learned potential PET-MAD-S 1.6 cooled 6 melts of about 101 atoms (starting temperature 3800 to 4500 K) at 100 to 120 K/ps, with its pressure corrected to DFT's, to 45% of their starting temperature, and then to 300 K in a few ps. VASP, in r²SCAN+rVV10 without spin, then relaxed each glass's atoms and volume at 0 K. Springs kept the hot anions from pairing. So fast a quench leaves more disorder than a real glass has, and the composition may really crystallise or unmix.", "cell": "Number 3 of 6. One cell's values scatter about the glass's.", "atoms_in_the_cell": {"Al": 4, "B": 14, "O": 65, "Si": 19}, "structure": {"method": "A learned potential's quench, last relaxed in r²SCAN+rVV10 by our DFT code.", "cubic_cell_side_angstrom": 10.993, "positions_angstrom": {"Al": [[0.3, 5.92, 1.73], [2.18, 5.29, 10.57], [8.57, 7.64, 0.61], [8.59, 6.89, 3.24]], "B": [[4.04, 0.93, 8.79], [6.69, 4.5, 8.51], [5.95, 7.98, 9.64], [10.84, 5.67, 7.44], [10.44, 9.42, 4.72], [10.59, 5.23, 5.15], [10.35, 5.8, 9.96], [6.06, 7.63, 2.38], [7.89, 6.33, 9.49], [6.79, 3.1, 10.31], [0.01, 2.26, 7.79], [2.75, 2.39, 10.37], [0.3, 7.22, 3.89], [1.62, 6.82, 8.41]], "O": [[2.48, 2.43, 4.97], [6.33, 3.78, 7.45], [4.76, 0.23, 9.74], [3.0, 9.28, 10.08], [9.54, 9.98, 8.52], [2.41, 0.61, 2.93], [1.0, 6.34, 7.25], [2.78, 4.7, 6.04], [7.34, 7.73, 1.86], [7.43, 5.63, 3.36], [0.4, 1.1, 4.61], [0.38, 5.85, 10.87], [1.86, 10.27, 7.92], [10.62, 1.08, 7.24], [3.71, 5.72, 3.7], [4.09, 0.52, 7.48], [7.79, 3.88, 5.23], [3.81, 8.94, 6.79], [2.74, 5.88, 1.12], [10.38, 1.58, 2.3], [7.88, 2.62, 9.61], [6.36, 8.44, 6.16], [9.66, 6.79, 1.78], [2.69, 1.47, 0.41], [2.53, 6.12, 9.1], [1.06, 7.98, 8.88], [9.2, 3.76, 3.01], [0.93, 3.07, 7.15], [6.69, 3.08, 2.99], [4.6, 1.78, 2.24], [0.52, 10.17, 10.21], [8.13, 0.31, 6.78], [6.86, 10.43, 4.58], [9.05, 6.29, 10.29], [9.21, 9.09, 10.98], [5.17, 4.12, 5.16], [5.52, 8.87, 10.54], [9.62, 3.2, 0.41], [6.35, 1.79, 5.64], [8.32, 8.18, 4.39], [9.42, 0.7, 10.53], [7.58, 5.56, 8.45], [10.05, 5.3, 6.4], [5.42, 7.64, 8.45], [10.48, 2.64, 9.0], [7.14, 7.32, 10.06], [5.8, 8.24, 3.58], [1.1, 6.95, 2.89], [6.36, 2.57, 0.47], [4.76, 4.35, 1.67], [0.53, 4.3, 4.85], [10.13, 10.15, 3.58], [0.45, 4.2, 1.96], [8.73, 1.26, 4.4], [0.26, 8.33, 4.64], [4.09, 10.41, 1.2], [2.59, 10.8, 5.41], [3.27, 1.99, 9.14], [4.59, 6.51, 6.16], [10.43, 5.36, 8.71], [10.24, 6.22, 4.22], [2.26, 3.61, 10.48], [6.17, 4.2, 9.75], [5.08, 6.93, 1.74], [10.16, 9.85, 5.98]], "Si": [[1.61, 9.44, 9.28], [9.63, 10.8, 7.14], [7.76, 4.1, 3.62], [9.89, 10.21, 10.1], [5.03, 7.88, 6.87], [4.33, 9.97, 10.66], [1.67, 3.57, 5.78], [10.11, 0.78, 3.68], [7.51, 0.71, 5.33], [3.1, 10.38, 6.87], [9.37, 2.25, 10.12], [4.05, 5.29, 5.23], [6.39, 3.39, 5.89], [5.57, 2.99, 1.84], [2.0, 0.97, 4.45], [6.88, 8.82, 4.67], [10.22, 3.17, 1.92], [3.42, 0.83, 1.7], [4.02, 5.74, 2.09]]}}, "density": {"method": "The volume that VASP's r²SCAN+rVV10 gave after the learned potential's quench.", "known_error": "It was 4% from the measured density (root mean square) in 45 oxide glasses and dense films.", "g_per_cm3": 2.29}, "thermal_conductivity": {"method": "Calculated by the harmonic theory of Allen and Feldman, in r²SCAN+rVV10 without spin, by our plane-wave PAW DFT code. That relaxed the cell's atoms again at its volume, to 0.003 eV/Å, and found its force constants by perturbation theory, at 500 eV and Γ. They were interpolated to 4×4×4 wavevectors, with the long-ranged forces of the Born charges. A mode's diffusivity sums its couplings to the others by the heat flux, and we gave that sum's delta function a Gaussian's standard deviation of 1.6 meV, which is four spacings of the lower half of the modes. The modes have Bose–Einstein statistics, and the structure is frozen at every temperature. Anharmonicity, the long free paths of sound waves, any electrons' heat and a film's interfaces are left out.", "known_error": "It usually reads low, and it failed its check on films. For about 55 bulk oxide glasses at room temperature, it gave a median 0.8 of the measured value, and 0.65 to 1.1 for eight in ten. About a quarter of those were measured as diffusivities, which we multiplied by our own heat capacities. For 19 oxide and nitride films the median was 0.8 too, but that range was 0.5 to 1.6, and it predicted the changes between one laboratory's films no better than assuming none. In–Zn and In–Ga–Zn oxides read 0.45 to 0.75, and no oxide of Hf or Zr could be checked. Other temperatures are nearly unchecked, and the cold values can be much lower still, as Si₃N₄'s was at 100 K.", "cautions": ["Some of these results are doubtful; see the notes after them."], "at_300_k_w_per_m_k": 0.911, "along_x_y_and_z_at_300_k_w_per_m_k": [0.803, 0.918, 1.01], "by_temperature_w_per_m_k": {"100 K": 0.458, "150 K": 0.628, "200 K": 0.751, "250 K": 0.842, "300 K": 0.911, "400 K": 1.01, "500 K": 1.07, "600 K": 1.11}, "notes_on_the_results": {"cautions": ["In this cell, some interpolated modes away from Γ are imaginary, and are left out."]}}, "dielectric_response": {"method": "Perturbation theory in r²SCAN+rVV10 by our DFT code, on a shifted 2×2×2 mesh, with the ions' part from the harmonic modes at Γ. One soft mode can dominate that part in a cell.", "known_error": "These weren't themselves checked against measurements. In 356 oxide cells both constants were a median 2% above those of a method in VASP, whose static constant erred by about 25% against measured oxides. That one was 1.6 to 1.8 times too high for five of nine films with much La or Zr, and only 0.4 to 0.6 of the four highest measured constants, those of Nb₂O₅, SrTa₂O₆, LaLuO₃ and a bismuth borate.", "electronic_dielectric_constant": 2.27, "static_dielectric_constant": 4.67, "mean_born_charges_e": {"Al": 2.78, "B": 2.25, "O": -1.62, "Si": 3.29}}, "run_times": ["r²SCAN+rVV10 relaxation, perturbation theory with a field and Allen–Feldman sums in our DFT code (102 atoms): 412 s on 16 vCPUs (AMD EPYC)."]}